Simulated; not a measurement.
{"formula": "Li2PbCl4", "space_group": "I-42d", "property": "relaxed structure and formation energy", "method": {"name": "r²SCAN", "program": "dft", "known_error": "On oxides and halides in our tests, it missed measured formation enthalpies by 0.07 eV per atom and volumes by 1% on average. Its competing phases and elements may have used any of our builds. Put on one zero, their energies agreed within 0.13 meV per atom in nine of ten, but about one magnetic run in fifty ended in another state."}, "notes": ["A learned potential took the relaxation's first steps, and DFT finished it. No distortion of lower symmetry was looked for, except any that an order of spins or orbitals brings, so the crystal may be unstable against one.", "The values with spin–orbit coupling rest on a further run, with no atom moved. All the others leave it out. In our tests on four compounds of Pb, formation energies lay 0.12 eV per atom below measured enthalpies on average without the coupling, and 0.03 below with it.", "The hull is built from a list of measured and predicted phases of these elements, in the same method. Most of those were relaxed by a learned potential and then loosely by DFT, which in a few left the potential's cell as it was.", "Without spin–orbit coupling, which lowers free atoms of Tl, Pb, Bi and Po, the cohesive energy is too high.", "The formation energy is relative to bcc Li, fcc Pb and Cl₂ molecules.", "Our list of phases has no other structure of this formula, so none was compared.", "Without spin–orbit coupling, the gap in r²SCAN of a halide of Tl or Pb is typically about 10% too narrow.", "With spin–orbit coupling a gap in r²SCAN is usually too narrow, so it needn't be nearer the real one than the gap without."], "values": {"formation_energy_eV_per_atom": -1.745, "energy_above_hull_meV_per_atom": 38, "cohesive_energy_eV_per_atom": 3.34, "band_gap_eV": 3.76, "gap_is_direct": false, "least_direct_gap_eV": 4.28, "density_g_per_cm3": 3.68, "volume_Å3_per_atom": 23.42, "magnetic_order": "none", "formation_energy_with_spin_orbit_eV_per_atom": -1.698, "band_gap_with_spin_orbit_eV": 3.31, "least_direct_gap_with_spin_orbit_eV": 3.7, "dimensions_of_bonding": 3, "is_polar": false, "nearest_neighbours_Å": {"Li–Cl": 2.38, "Pb–Cl": 2.89}, "neighbours": {"Li": "4 Cl (2 at 2.38 and 2 at 2.43 Å) [LiCl₄, with angles of 96, 104, 120 and 139°]", "Pb": "8 Cl (4 at 2.89 and 4 at 3.21 Å)", "Cl": "2 Li at 2.38 and 2.43 Å (107° apart) and 2 Pb at 2.89 and 3.21 Å"}, "shortest_distances_of_other_pairs_Å": {"Li–Pb": 3.77, "Li–Li": 3.88}, "lowest_mixture_of_other_formulas": [{"formula": "LiCl", "space_group": "Fm-3m", "share_of_atoms": 0.571, "formation_energy_eV_per_atom": -2.071, "structure_is_from": "the Materials Project"}, {"formula": "PbCl2", "space_group": "Pnma", "share_of_atoms": 0.429, "formation_energy_eV_per_atom": -1.399, "structure_is_from": "the Materials Project"}], "energy_above_that_mixture_meV_per_atom": 38}, "structure": {"cell": {"a": 9.168, "c": 7.803}, "sites": [["Li", "8d", 0.4342, 0.25, 0.125], ["Pb", "4a", 0, 0, 0], ["Cl", "16e", 0.0274, 0.6954, 0.9098]], "relaxed_in": "r²SCAN", "before_relaxation": {"source": "a calculated one from the Alexandria database", "space_group": "I-42d", "cell": {"a": 9.338, "c": 7.792}, "sites": [["Li", "8d", 0.4239, 0.25, 0.125], ["Pb", "4a", 0, 0, 0], ["Cl", "16e", 0.0279, 0.7001, 0.9061]]}}, "notes_on_the_results": {"notes": ["Through its 4 Cl, Li shares edges with 2 Pb, and corners with 4 Li (Li–Cl–Li 107°) and 4 Pb. Through its 8 Cl, Pb shares edges with 4 Li and 4 Pb, and corners with 8 Li.", "No moments survive from a start with parallel spins.", "The band gap is indirect, from a point near k = (0.47, 0.44, 0.03) to Γ. The least direct gap lies at Γ. Here k is in the reciprocal axes of the conventional cell."]}, "run_times": {"relaxation_and_ground_state": ["The learned potential PET-MAD, first guess at the structure, which DFT may not use (14 atoms): 12 s on 4 vCPUs (Intel Xeon).", "r²SCAN single point, 3 runs (14 atoms): from 7 s (3×3×3 k-mesh) to 15 s (5×5×5 k-mesh) on 4 vCPUs (Intel Xeon), summing to 37 s.", "r²SCAN relaxation (14 atoms, 3×3×3 k-mesh, 6 steps): 13 s on 4 vCPUs (Intel Xeon).", "r²SCAN single point with band energies, 5 runs (14 atoms, 3×3×3 k-mesh): from 8 s (bands at 12 k-points) to 17 s (bands at 37 k-points) on 4 vCPUs (Intel Xeon), summing to 62 s.", "r²SCAN+SOC single point with band energies, 2 runs (14 atoms, 3×3×3 k-mesh): 9 s (bands at 11 k-points) and 11 s (with a search for the band edges over many further k-points) on 16 vCPUs (Intel Xeon).", "Together these used 14 vCPU-minutes."]}}